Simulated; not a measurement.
{"formula": "LaRh3PtB", "space_group": "P6/mmm", "property": "electric field gradients and quadrupole couplings", "method": {"name": "r²SCAN", "program": "dft", "known_error": "These runs use's own PAW data, which differ from the ground state's."}, "notes": ["The gradients are for atoms at rest. Vzz is the tensor's principal value of largest size. A coupling is the size of eQVzz/h, for the isotope's tabulated quadrupole moment Q (Stone, IAEA, INDC(NDS)-0833, 2021). A site's number counts its element's sites in the structure's order.", "Spin–orbit coupling is left out, which can move the gradients at and beside Pt. In our tests it moved some heavy elements' by next to nothing, and Bi's in Bi₂Se₃ by over half.", "We haven't compared a gradient at Pt with measurement, so the known error doesn't cover it."], "caution": "Some of these results are doubtful; see the notes after them.", "structure": {"cell": {"a": 5.444, "c": 7.421}, "sites": [["La", "1a", 0, 0, 0], ["La", "1b", 0, 0, 0.5], ["Rh", "6i", 0.5, 0, 0.3018], ["Pt", "2c", "1/3", "2/3", 0], ["B", "2d", "1/3", "2/3", 0.5]], "relaxed_in": "r²SCAN", "starting_structure": "a calculated one, made by putting other elements into a structure from the Materials Project or the Crystallography Open Database and relaxing it with the learned potential PET-OMat"}, "values": {"sites": {"La1": {"Vzz_1e21_V_per_m2": 18.7, "asymmetry": 0.0, "isotope": "139La", "quadrupole_coupling_size_MHz": 93.1, "highest_NQR_line_MHz": 19.9}, "La2": {"Vzz_1e21_V_per_m2": 21.0, "asymmetry": 0.0, "isotope": "139La", "quadrupole_coupling_size_MHz": 104, "highest_NQR_line_MHz": 22.4}, "Rh": {"Vzz_1e21_V_per_m2": -8.51, "asymmetry": 0.67}, "Pt": {"Vzz_1e21_V_per_m2": -13.3, "asymmetry": 0.0, "Vzz_axis": "along c"}, "B": {"Vzz_1e21_V_per_m2": -0.44, "asymmetry": 0.0, "isotope": "11B", "quadrupole_coupling_size_MHz": 0.434, "highest_NQR_line_MHz": 0.217}}}, "ground_state": {"method": "r²SCAN", "program": "dft", "energy_above_hull_meV_per_atom": 0, "magnetic_order": "none"}, "notes_on_the_results": {"notes": ["By Löwdin's projections in the DFT code, Pt's d orbitals hold 8.94 electrons, and dxy + dx²−y² − (dxz + dyz)/2 − dz² is +0.19, with z along the axis of Vzz. These counts move charge from anions to cations, so they compare only between sites with like neighbours, and to about 0.03 electron. A positive imbalance makes Vzz more positive, but uneven p orbitals, which aren't counted, often outweigh it.", "The gradient at Pt is what is left of large parts that cancel.", "At La1, La2, Rh and B, a coarser mesh of k-points may change the gradient by up to a quarter, or by 0.04 × 10²¹ V/m² where it is small."]}, "run_times": {"this_property": ["r²SCAN single point with electric field gradients (12 atoms, 1,296 k-points): 81 s on 4 vCPUs (Intel Xeon).", "r²SCAN single point with electric field gradients on a coarser k-mesh as a check (12 atoms, 567 k-points): 22 s on 4 vCPUs (Intel Xeon).", "r²SCAN single point (12 atoms, 567 k-points): 27 s on 4 vCPUs (AMD EPYC).", "Together these used 8.7 vCPU-minutes."]}}